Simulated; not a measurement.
{"formula": "CeAsO3", "space_group": "P2_1/m", "property": "magnetic ground state among collinear orders", "method": {"name": "r²SCAN+U (U = 1 eV on Ce)", "program": "dft", "known_error": "On oxides and halides of Ce and uranium we have tested it on only two measured magnets, which are too few to give its error."}, "notes": ["The moments are spins alone, and a site's is that within a sphere whose radius is about 0.4 of its atom's shortest bond.", "A real form can lie above another if it is made at high pressure or temperature. DFT can also misrank two forms, as r²SCAN puts rutile above anatase, and hcp Co above bcc.", "The electrons with a U may settle in several states, and this is the lowest that a search found in this cell. The moment on Ce is the spin alone, without the orbital moment, which opposes the spin and is usually larger.", "In our tests on UO₂, CeO₂ and CeF₃, the gap in r²SCAN+U was about 1 to 3 eV too narrow (against the measured gaps in Chen and Kaltsoyannis, J. Phys. Chem. C 126, 11426, 2022; Lukens et al., Chemical Science, 2023; and Itoh et al., Journal of Luminescence, 2009)."], "caution": "Some of these results are doubtful; see the notes after them.", "structure": {"cell": {"a": 4.413, "b": 5.287, "c": 6.166, "beta": 105.45}, "sites": [["Ce", "2e", 0.1626, 0.25, 0.296], ["As", "2e", 0.4224, 0.25, 0.8544], ["O", "2e", 0.8301, 0.25, 0.88], ["O", "4f", 0.3064, 0.0023, 0.657]], "relaxed_in": "r²SCAN+U (U = 1 eV on Ce)", "starting_structure": "a calculated one from the Materials Project"}, "values": {"magnetic_order": "ferromagnetic", "kind_of_order_is_decided_in_this_method": false, "net_moment_μB_per_formula_unit": 1.0, "magnetisation_T": 0.17, "site_moments_μB": {"Ce": 0.96}}, "ground_state": {"method": "r²SCAN+U", "program": "dft", "energy_above_hull_meV_per_atom": 21}, "notes_on_the_results": {"notes": ["The lowest orders that were compared lie within 1 meV per magnetic atom of each other, so in this method the crystal would order only below about 10 K, if at all, unless other pairs of spins couple more strongly.", "Another structure of this formula, one from the Materials Project in space group P2_1/c, lies 14 meV per atom below the crystal.", "The magnetic order is undecided, since the lowest states are too close to rank with confidence. One of them has opposed spins and no net moment, and the values are for another.", "This is the lowest state found from 13 collinear starts. The gap depends on the order: in r²SCAN+U and on the same k-points, another state, with opposed spins and no net moment, has a gap that is 0.06 eV wider."]}}